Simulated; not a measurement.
{"formula": "AgCuZnF6", "space_group": "P-31c", "property": "band gap and magnetic moments under pressure", "method": {"name": "r²SCAN, from cells of slightly less and more volume with the shape and atoms relaxed, at 0 K", "program": "dft", "known_error": "In our tests of r²SCAN on nine mostly stiff crystals without moments, the gap's dE/d ln V was on average 1.0 eV from the measured one and its dE/dP 7 meV per GPa, though a soft crystal's error per GPa can be many times that, and those tests say nothing of a magnet's slopes."}, "notes": ["The remaining notes are on the crystal's structure and ground state.", "r²SCAN can choose the wrong magnetic order, or give one to a crystal that really has none."], "caution": "The crystal's structure or ground state is in some doubt; see the notes after the results.", "structure": {"cell": {"a": 5.212, "c": 9.855}, "sites": [["Ag", "2b", 0, 0, 0], ["Cu", "2c", "1/3", "2/3", 0.25], ["Zn", "2d", "2/3", "1/3", 0.25], ["F", "12i", 0.0158, 0.3693, 0.1423]], "relaxed_in": "r²SCAN", "starting_structure": "a calculated one from the Alexandria database"}, "values": {"gap_slope_with_pressure_meV_per_GPa": -31.4, "gap_slope_with_log_volume_eV": 1.93, "least_direct_gap_slope_with_log_volume_eV": 1.93, "log_moment_slope_with_log_volume": 0.77, "hydrostatic_bulk_modulus_GPa": 61.5}, "ground_state": {"method": "r²SCAN", "program": "dft", "energy_above_hull_meV_per_atom": 17, "band_gap_eV": 0.43, "magnetic_order": "antiferromagnetic"}, "notes_on_the_results": {"notes": ["With 2% less and more volume (steps of 0.02 in ln V), and the shape and atoms relaxed, in the same magnetic order, the pressure changes by +1.30 and −1.16 GPa, which is a bulk modulus of 61.5 GPa. Each 1% of volume changes a by 0.11% and c by 0.78%.", "The r²SCAN gap changes by −37 meV when squeezed and by +40 meV when stretched, so dE/d ln V is 1.93 eV and dE/dP is −31.4 meV per GPa.", "The gap stays direct, so the least direct gap has nearly the same slope.", "The integral of the spin density's size, which is 0.20 μB per atom, changes by −1.52% when squeezed and by +1.55% when stretched, so d ln m/d ln V is 0.77.", "The remaining notes are on the crystal's structure and ground state.", "Without a U, the gap in r²SCAN of a compound with moments on an open d shell can be several times too narrow."]}, "run_times": {"this_property": ["r²SCAN relaxation in a fixed cell, 5 runs (18 atoms, 196 k-points, spin-polarised): from 26 s (2 steps) to 43 s (4 steps) on 16 vCPUs (AMD EPYC), summing to 2.9 min.", "r²SCAN single point with band energies, 3 runs (18 atoms, 196 k-points, bands at 33 k-points, spin-polarised): 19 to 24 s each on 16 vCPUs (AMD EPYC), summing to 65 s.", "Together these used 64 vCPU-minutes."]}}